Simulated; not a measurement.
{"material": "amorphous Zn₇₄Sn₁₉Ga₇ oxide", "family": "amorphous oxide semiconductors", "design": {"base": "Zn", "second": "Ga", "second_percent": 7, "third": "Sn", "third_percent": 19, "fourth": null, "fourth_percent": 0}, "nominal_atomic_percent": {"Ga": 3.15, "O": 55.06, "Sn": 8.54, "Zn": 33.26}, "method": "One cell of this glass, which learned potentials quenched from the melt and DFT then relaxed. One cell's values scatter about the glass's. Springs kept the hot anions from pairing. So fast a quench leaves more disorder than a real glass has, and the composition may really crystallise or unmix. VASP then calculated the cells in r²SCAN+rVV10 at one k-point, without spin. A cell counts as relaxed if no force is over 0.15 eV/Å. A learned potential proposes how the ions follow a strain or a field, and directions in which it slides are pinned. That can leave one cell's modulus a fifth too high. The moduli are Voigt's averages, an upper bound. Neighbours are counted within 1.32 times the cation's usual distance to its three nearest anions, and their means are over the cations. The mean bond length averages each kind of bond's median. The formation energy is from the elements' crystals and molecules, whose runs had their own cutoff and k-meshes, with no correction. The electrons' responses are plain r²SCAN's. The spectrum is of independent electrons on a finer mesh, with the empty bands raised by HSE06's shift. Tauc's line is fitted where α is 30,000 to 200,000 per cm, and no gap is given where it ends well below the cells' lowest transitions. The index is at 633 nm, from ε∞ in a finite field, with that spectrum's dispersion.", "check_against_measurements": {"summary": "Against measurements on dense films and bulk glasses of oxides and oxynitrides, this method's mean error, and its root-mean-square error in a change, were: density 1% low and 5% (45 cases); Young's modulus 18% low and 21% (29 cases); index 1% high and 3% (34 cases); dielectric constant κ 3% low and 37% (76 cases); Tauc gap 13% low and 23% (31 cases, and 1 with no value). Over amorphous materials of all sorts, they were 1% high and 2% for 50 bond lengths, and 1% high and 13% for 53 coordination numbers. No formation energy or thermal conductivity was compared.", "properties": {"density": {"bar": "met", "least_change_taken_as_resolved": "12%"}, "Young's modulus": {"bar": "missed, with an error in a change of 21% (23% among films), against a bar of 11% and 64% for predicting no change", "least_change_taken_as_resolved": "26%"}, "refractive index": {"bar": "missed, with an error in a change of 4.1% among films, against a bar of 3.5% and 19% for predicting no change", "least_change_taken_as_resolved": "7%"}, "dielectric constant κ": {"bar": "missed, with an error in a change of 37% (45% among films), against a bar of 15% and 90% for predicting no change", "least_change_taken_as_resolved": "57%"}, "mean bond length": {"bar": "missed, with an error in a change of 2.7% among films, against a bar of 2% and 22% for predicting no change", "least_change_taken_as_resolved": "4%"}, "mean coordination number": {"bar": "missed, with an error in a change of 13% (15% among films), against a bar of 10% and 69% for predicting no change", "least_change_taken_as_resolved": "17%"}}}, "atoms_in_the_cell": {"Ga": 2, "O": 54, "Sn": 9, "Zn": 33}, "density_g_per_cm3": 5.879, "youngs_modulus_gpa": 103.815, "mean_coordination": 4.455, "mean_bond_length_angstrom": 1.999, "formation_energy_ev_per_atom": -1.632, "bulk_modulus_gpa": 111.232, "shear_modulus_gpa": 38.609, "failures": [], "structure_from_the_learned_potential": {"cubic_cell_side_angstrom": 10.637, "positions_angstrom": {"Ga": [[10.486, 1.855, 0.595], [3.219, 1.781, 4.984]], "O": [[7.786, 0.789, 4.659], [6.485, 7.901, 10.636], [9.528, 7.862, 8.631], [8.318, 9.805, 0.502], [5.016, 5.071, 6.919], [4.968, 2.085, 4.432], [0.247, 0.539, 9.823], [6.813, 7.079, 7.932], [5.933, 9.901, 5.853], [3.445, 3.677, 9.339], [7.369, 4.227, 5.732], [4.552, 9.142, 8.166], [5.478, 7.923, 2.551], [8.44, 5.186, 0.196], [3.838, 6.64, 9.442], [9.011, 2.329, 10.045], [6.022, 1.497, 10.423], [1.795, 5.448, 4.522], [0.885, 5.882, 9.838], [10.526, 3.574, 1.443], [8.521, 8.642, 2.955], [5.875, 1.596, 7.323], [4.696, 5.019, 4.068], [8.767, 9.547, 6.369], [0.776, 8.719, 0.865], [9.176, 4.799, 7.634], [1.626, 1.071, 1.231], [2.502, 0.87, 6.498], [0.158, 9.975, 3.765], [7.496, 5.846, 2.691], [3.156, 0.173, 3.778], [5.874, 10.539, 2.401], [8.903, 1.832, 7.059], [3.672, 9.539, 0.612], [3.217, 0.815, 9.132], [5.202, 5.048, 0.688], [7.2, 10.278, 8.619], [2.64, 8.021, 3.358], [3.797, 7.343, 6.18], [1.956, 2.555, 3.624], [1.292, 8.63, 6.237], [1.798, 8.885, 8.897], [9.541, 6.654, 5.376], [10.541, 6.077, 2.475], [1.826, 5.819, 7.112], [4.393, 2.741, 1.572], [6.749, 7.155, 5.325], [7.226, 2.937, 2.706], [9.913, 3.486, 4.192], [2.307, 5.183, 1.707], [3.115, 3.298, 6.206], [9.687, 1.043, 2.073], [0.815, 3.024, 8.235], [6.403, 4.091, 8.988]], "Sn": [[6.944, 8.985, 1.725], [7.475, 0.431, 6.724], [0.893, 4.288, 3.138], [5.121, 3.286, 10.348], [1.971, 10.253, 10.45], [2.637, 2.371, 7.951], [3.426, 5.294, 5.754], [5.549, 8.149, 6.637], [7.988, 6.067, 6.508]], "Zn": [[2.699, 7.314, 7.985], [6.15, 3.614, 4.252], [9.184, 3.388, 5.982], [7.866, 0.765, 10.111], [5.928, 6.506, 3.712], [0.825, 6.757, 5.637], [2.711, 5.32, 10.385], [9.013, 9.784, 4.508], [2.71, 9.829, 7.383], [5.221, 0.362, 8.76], [5.383, 5.784, 8.681], [7.844, 8.509, 9.251], [1.84, 9.324, 4.483], [8.336, 4.007, 9.285], [8.994, 6.793, 3.492], [4.07, 4.648, 2.28], [4.584, 8.316, 10.086], [5.802, 0.359, 4.293], [10.289, 8.83, 7.193], [8.77, 1.987, 3.514], [6.102, 1.68, 1.815], [1.511, 7.198, 2.158], [0.317, 7.806, 9.844], [6.8, 6.115, 0.803], [0.454, 4.938, 8.153], [3.215, 1.455, 2.254], [8.386, 4.227, 1.935], [9.935, 9.664, 1.786], [10.327, 5.387, 0.578], [10.136, 1.608, 8.434], [3.935, 9.15, 2.544], [0.78, 1.031, 3.202], [5.974, 3.431, 7.044]]}}, "structure_relaxed_by_dft": {"cubic_cell_side_angstrom": 10.61, "positions_angstrom": {"Ga": [[10.454, 1.848, 0.603], [3.217, 1.793, 4.969]], "O": [[7.749, 0.78, 4.645], [6.467, 7.882, 10.597], [9.498, 7.81, 8.599], [8.314, 9.767, 0.482], [5.02, 5.083, 6.899], [4.967, 2.096, 4.403], [0.24, 0.531, 9.799], [6.801, 7.068, 7.917], [5.888, 9.883, 5.835], [3.433, 3.666, 9.31], [7.36, 4.224, 5.713], [4.53, 9.115, 8.146], [5.467, 7.887, 2.522], [8.424, 5.2, 0.178], [3.829, 6.624, 9.427], [8.983, 2.329, 10.031], [6.008, 1.485, 10.391], [1.789, 5.432, 4.508], [0.889, 5.875, 9.811], [10.48, 3.577, 1.443], [8.503, 8.612, 2.939], [5.826, 1.595, 7.299], [4.678, 5.004, 4.054], [8.714, 9.51, 6.36], [0.786, 8.69, 0.872], [9.159, 4.787, 7.605], [1.617, 1.063, 1.238], [2.485, 0.873, 6.476], [0.161, 9.945, 3.78], [7.478, 5.803, 2.689], [3.173, 0.161, 3.783], [5.852, 10.5, 2.38], [8.859, 1.826, 7.048], [3.675, 9.538, 0.613], [3.201, 0.818, 9.115], [5.194, 5.031, 0.687], [7.167, 10.252, 8.591], [2.648, 7.989, 3.361], [3.777, 7.335, 6.143], [1.955, 2.543, 3.605], [1.302, 8.613, 6.238], [1.797, 8.863, 8.884], [9.522, 6.66, 5.376], [10.511, 6.066, 2.48], [1.829, 5.805, 7.094], [4.38, 2.727, 1.562], [6.74, 7.151, 5.305], [7.219, 2.929, 2.682], [9.915, 3.45, 4.209], [2.295, 5.165, 1.702], [3.108, 3.304, 6.189], [9.651, 1.032, 2.082], [0.8, 3.013, 8.21], [6.392, 4.076, 8.963]], "Sn": [[6.935, 8.96, 1.709], [7.432, 0.434, 6.701], [0.889, 4.276, 3.132], [5.109, 3.273, 10.318], [1.965, 10.228, 10.426], [2.627, 2.368, 7.924], [3.422, 5.291, 5.736], [5.53, 8.127, 6.618], [7.968, 6.064, 6.498]], "Zn": [[2.693, 7.3, 7.968], [6.16, 3.623, 4.228], [9.188, 3.392, 5.995], [7.854, 0.759, 10.076], [5.911, 6.487, 3.704], [0.831, 6.746, 5.61], [2.701, 5.305, 10.358], [8.978, 9.745, 4.5], [2.704, 9.81, 7.362], [5.197, 0.363, 8.754], [5.382, 5.779, 8.673], [7.831, 8.49, 9.228], [1.856, 9.302, 4.487], [8.325, 4.001, 9.257], [8.962, 6.767, 3.493], [4.06, 4.628, 2.271], [4.575, 8.301, 10.067], [5.753, 0.342, 4.268], [10.249, 8.792, 7.153], [8.743, 1.983, 3.528], [6.094, 1.668, 1.81], [1.514, 7.181, 2.154], [0.315, 7.794, 9.812], [6.783, 6.109, 0.807], [0.454, 4.933, 8.131], [3.214, 1.437, 2.249], [8.384, 4.203, 1.898], [9.921, 9.63, 1.801], [10.302, 5.408, 0.581], [10.099, 1.589, 8.409], [3.934, 9.124, 2.534], [0.765, 1.03, 3.215], [5.965, 3.429, 7.025]]}}, "run_times": ["melt and quench on the learned potential PET-MAD-S 1.6 (with VASP's single points, to correct its pressure), 6 runs (98 to 100 atoms): 3,381 to 5,493 s each on 16 vCPUs (AMD EPYC).", "r²SCAN+rVV10 relaxation in VASP, 6 runs (98 to 100 atoms): 943 to 1,923 s each on 16 vCPUs (AMD EPYC).", "r²SCAN response to a field in VASP, 4 runs (98 to 100 atoms): 3,429 to 4,862 s each on 16 vCPUs (AMD EPYC).", "r²SCAN+rVV10 force constants in VASP, 4 runs (98 to 100 atoms): 1,820 to 4,316 s each on 16 vCPUs (AMD EPYC, Intel Xeon).", "r²SCAN+rVV10 elastic constants in VASP, 6 runs (98 to 100 atoms): 2,556 to 7,414 s each on 16 vCPUs (AMD EPYC, Intel Xeon).", "HSE06 levels in VASP, 4 runs (98 to 100 atoms): 377 to 496 s each on 16 vCPUs (AMD EPYC, Intel Xeon).", "r²SCAN optical spectrum in VASP, 4 runs (98 to 100 atoms): 1,895 to 2,374 s each on 16 vCPUs (AMD EPYC)."]}